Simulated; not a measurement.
{"formula": "GaCr5Se8", "space_group": "F-43m", "property": "Bader charges", "method": {"name": "r²SCAN, with Bader's analysis of the density", "program": "our DFT code", "known_error": "In our tests on over 100 crystals, our DFT code's and VASP's mean charges of an element differed by 0.01 e in the median, and by about 0.3 e at most, in perchlorates, where our DFT code's match a calculation with all the electrons."}, "notes": ["Sites are numbered by element in the order of the structure's list, and are given only where an element's atoms differ by 0.05 e or more.", "A Bader charge is not an oxidation state: in a salt it's usually smaller, and in an alloy it also counts how the atoms share the space.", "Our own script averages the atoms' charges, and gives any maximum of the density on a bond between two like atoms of a non-metal or metalloid to those atoms.", "Electrons between the atoms, as in an electride, count as an atom's unless the density has a maximum there.", "The remaining notes are on the crystal's structure and ground state.", "Without a U, r²SCAN can turn an insulating sulfide or selenide with moments into a metal, as r²SCAN did GaV₄S₈ in our tests, though most such metals had no gap in HSE06 either.", "r²SCAN can give a metal moments that are too large, or that the real one lacks, and can choose the wrong order.", "r²SCAN's large moments on Cr made several metals' volumes over 5% too large in our tests."], "structure": {"cell": {"a": 10.612}, "sites": [["Ga", "4a", 0, 0, 0], ["Cr", "4c", 0.25, 0.25, 0.25], ["Cr", "16e", 0.6218, 0.6218, 0.6218], ["Se", "16e", 0.385, 0.385, 0.385], ["Se", "16e", 0.8664, 0.8664, 0.8664]], "relaxed_in": "r²SCAN", "starting_structure": "a calculated one from the Alexandria database"}, "values": {"mean_charges_e": {"Ga": 1.08, "Cr": 1.2, "Se": -0.89}, "charges_of_unlike_sites_e": {"Cr1": 1.02, "Cr2": 1.25}, "mean_basin_volumes_Å3": {"Ga": 15.6, "Cr": 11.9, "Se": 28.0}}, "ground_state": {"method": "r²SCAN", "program": "our DFT code", "energy_above_hull_meV_per_atom": 6, "magnetic_order": "ferromagnetic"}, "run_times": {"this_property": ["Our DFT code, r²SCAN single point with Bader charges (14 atoms, 7×7×7 k-mesh, spin-polarised): 27 s on 16 vCPUs (AMD EPYC)."]}}